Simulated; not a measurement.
{"formula": "TiCuIn", "space_group": "P6_3/mmc", "property": "plasma frequency and Fermi velocity", "method": {"name": "r²SCAN", "program": "The DFT code and BoltzTraP2 26.3.1", "known_error": "In our tests on 28 metals, its plasma frequencies missed the measured ones by 13% in the median and were mostly too high, most of all in the magnets Fe and FeSn, at 1.7 and 2.6 times the measured."}, "notes": ["BoltzTraP2 interpolated the bands from 180 irreducible k-points. The sums over the Fermi surface are at 300 K, without spin–orbit coupling, averaged over magnetic domains. The plasma frequency is Drude's, unscreened. All electrons are taken to have one mean free path λ, which isn't calculated. Correlations that make electrons heavier are left out.", "These are the figures of the magnetic order that is given, and can change much with that order.", "The remaining notes are on the crystal's structure and ground state.", "r²SCAN can give a metal moments that are too large, or that the real one lacks, and can choose the wrong order."], "caution": "The crystal's structure or ground state is in some doubt; see the notes after the results.", "values": {"plasma_frequency_eV": 3.09, "rms_fermi_velocity_1e5_m_per_s": 2.91, "resistivity_times_mean_free_path_1e-16_ohm_m2": 16.2, "lowest_plasma_frequency_eV": 2.25, "highest_plasma_frequency_eV": 4.32, "resistivity_times_mean_free_path_along_best_axis_1e-16_ohm_m2": 8.87, "resistivity_times_mean_free_path_along_worst_axis_1e-16_ohm_m2": 27.5}, "structure": {"cell": {"a": 4.439, "c": 5.863}, "sites": [["Ti", "2a", 0, 0, 0], ["Cu", "2c", "1/3", "2/3", 0.25], ["In", "2d", "1/3", "2/3", 0.75]], "relaxed_in": "r²SCAN", "starting_structure": "a calculated one from the Alexandria database"}, "ground_state": {"method": "r²SCAN", "program": "dft", "energy_above_hull_meV_per_atom": 58, "magnetic_order": "antiferromagnetic"}, "notes_on_the_results": {"notes": ["The plasma frequency is 2.25 eV in the ab plane and 4.32 along c, with a root mean square of 3.09. On their own k-mesh, these sums have 0.72 states per eV and atom at the Fermi level.", "The resistivity times λ is 27.5 × 10⁻¹⁶ Ω m² in the ab plane and 8.87 along c, with a harmonic mean of 16.2.", "The remaining notes are on the crystal's structure and ground state.", "Another structure of this formula, one from OQMD in space group Cmcm, lies 15 meV per atom below the crystal."]}, "run_times": {"this_property": ["r²SCAN single point with band energies, 3 runs (12 atoms, 648 k-points, spin-polarised): from 37 s (bands at 180 k-points) to 91 s (bands at 320 k-points) on 16 vCPUs (Intel Xeon), summing to 2.8 min.", "BoltzTraP2, band interpolation and Boltzmann transport, 2 runs (12 atoms, 16 bands): 4 s (75 irreducible k-points) and 4 s (180 irreducible k-points) on 4 vCPUs (Intel Xeon).", "Together these used 46 vCPU-minutes."]}}